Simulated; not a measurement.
{"formula": "Ag2MnPuO6", "space_group": "P-1", "property": "relaxed structure and formation energy", "method": {"name": "r²SCAN+U (U = 1.7 eV on Mn and 1 eV on Pu)", "program": "dft", "known_error": "On 18 oxides and halides of Np and Pu in our tests, each left out of the fit of its elements' energies, it missed measured formation enthalpies by 0.04 eV per atom on average, but, partly against estimated enthalpies, it put some halides 0.05 to 0.27 too low."}, "notes": ["A learned potential took the relaxation's first steps, and DFT finished it. No distortion of lower symmetry was looked for, except any that an order of spins or orbitals brings, so the crystal may be unstable against one.", "The values with spin–orbit coupling rest on a further run, with no atom moved and the spins started along c. All the others leave it out.", "The hull is built from a list of measured and predicted phases of these elements, in the same method. Most of those were relaxed by a learned potential and then loosely by DFT, which in a few left the potential's cell as it was.", "The energies of the metals with a U, and of O₂, F₂ and Cl₂, each have a shift that is fitted to measured formation enthalpies.", "The density takes Pu's mass number as 244.", "A label such as O1 counts that element's sites, in the structure's order.", "Through its 9 O, Ag shares faces with 1 Mn and 1 Pu, edges with 6 Ag, 3 Mn and 3 Pu, and corners with 6 Ag. Through its 6 O, Mn shares faces with 2 Ag, edges with 6 Ag, and corners with 6 Pu. Through its 6 O, Pu shares faces with 2 Ag, edges with 6 Ag, and corners with 6 Mn.", "The formation energy is relative to fcc Ag, Mn's fitted energy, Pu's fitted energy and O₂'s fitted energy.", "Our list of phases has no other structure of this formula, so none was compared.", "The moments on plutonium are the spins alone, without the orbital moment, which opposes the spin and is usually as large or larger. The real moments on plutonium, and their order, may be quite different, or they may vanish.", "Plutonium has no stable isotope, so this crystal is radioactive.", "The formation energy isn't corrected for spin–orbit coupling.", "In our tests on oxides, the gap in r²SCAN with a U missed measured ones by 0.5 eV on average, and was about as often too wide as too narrow.", "r²SCAN+U can choose the wrong magnetic order, or give one to a crystal that really has none."], "caution": "Some of these results are doubtful; see the notes after them.", "structure": {"cell": {"a": 5.46, "b": 5.548, "c": 5.553, "alpha": 60.96, "beta": 89.92, "gamma": 61.33}, "sites": [["Ag", "2i", 0.2404, 0.4984, 0.7569], ["Mn", "1a", 0, 0, 0], ["Pu", "1f", 0.5, 0, 0.5], ["O", "2i", 0.1533, 0.0739, 0.2486], ["O", "2i", 0.2515, 0.0733, 0.7727], ["O", "2i", 0.3437, 0.4664, 0.2649]], "relaxed_in": "r²SCAN+U (U = 1.7 eV on Mn and 1 eV on Pu)", "before_relaxation": {"source": "a calculated one from the Alexandria database", "space_group": "P-1", "cell": {"a": 5.504, "b": 5.63, "c": 5.641, "alpha": 61.26, "beta": 89.92, "gamma": 61.51}, "sites": [["Ag", "2i", 0.2388, 0.497, 0.7583], ["Mn", "1a", 0, 0, 0], ["Pu", "1f", 0.5, 0, 0.5], ["O", "2i", 0.1559, 0.0822, 0.2428], ["O", "2i", 0.2464, 0.0808, 0.7632], ["O", "2i", 0.3561, 0.4576, 0.2687]]}}, "values": {"formation_energy_eV_per_atom": -1.552, "energy_above_hull_meV_per_atom": 175, "band_gap_eV": 0.32, "gap_is_direct": false, "least_direct_gap_eV": 0.44, "density_g_per_cm3": 8.24, "volume_Å3_per_atom": 12.3, "magnetic_order": "ferromagnetic", "kind_of_order_is_decided_in_this_method": true, "net_moment_μB_per_formula_unit": 5.0, "band_gap_with_spin_orbit_eV": 0.29, "dimensions_of_bonding": 3, "is_polar": false, "nearest_neighbours_Å": {"Mn–O": 1.91, "Pu–O": 1.93, "Ag–O": 2.29}, "neighbours": {"Ag": "9 O (3 at 2.29 to 2.37 and 6 at 2.78 to 2.94 Å) [1 more O at 3.10 Å]", "Mn": "6 O (2 at 1.91, 2 at 1.92 and 2 at 2.21 Å) [MnO₆ octahedron, uneven bonds]", "Pu": "6 O (2 at 1.93, 2 at 2.09 and 2 at 2.10 Å) [PuO₆ octahedron]", "O1": "1 Mn at 1.91 Å, 1 Pu at 2.10 Å and 3 Ag (1 at 2.30, 1 at 2.84 and 1 at 2.86 Å)", "O2": "1 Mn at 1.92 Å, 1 Pu at 2.09 Å and 3 Ag (1 at 2.29, 1 at 2.85 and 1 at 2.94 Å)", "O3": "1 Pu at 1.93 Å, 1 Mn at 2.21 Å and 3 Ag (1 at 2.37, 1 at 2.78 and 1 at 2.86 Å)"}, "shortest_distances_of_other_pairs_Å": {"Ag–Mn": 3.32, "Ag–Pu": 3.39, "Ag–Ag": 3.76, "Mn–Pu": 3.89}, "lowest_mixture_of_other_formulas": [{"formula": "AgO", "space_group": "P2_1/c", "share_of_atoms": 0.4, "formation_energy_eV_per_atom": -0.23, "structure_is_from": "the Materials Project"}, {"formula": "MnO2", "space_group": "P4_2/mnm", "share_of_atoms": 0.3, "formation_energy_eV_per_atom": -1.836, "structure_is_from": "the Materials Project"}, {"formula": "PuO2", "space_group": "Fm-3m", "share_of_atoms": 0.3, "formation_energy_eV_per_atom": -3.613, "structure_is_from": "the Materials Project"}], "energy_above_that_mixture_meV_per_atom": 175}, "notes_on_the_results": {"notes": ["Occupations of the d and f shells' natural orbitals, out of 1 for each spin, with U = 1.7 eV on Mn and 1 eV on Pu: Mn, majority 0.99 × 2, 0.98, 0.93, 0.49 and minority 0.26, 0.14, 0.09, 0.07 × 2; Pu, majority 0.99, 0.63, 0.47, 0.46, 0.37, 0.34, 0.31 and minority 0.35, 0.24 × 2, 0.18, 0.17, 0.13, 0.01. These 5f orbitals are found without spin–orbit coupling, which would mix them, so the real states are combinations of them.", "The electrons with a U may settle in several states, and this is the lowest that a search found in this cell.", "The band gap is indirect, from the zone-boundary point k = (0, 0.5, 0) to the zone-boundary point k = (0.5, 0.5, 0). Both edges of the gap belong to the majority spin. The least direct gap within one spin lies at a point near k = (0.37, 0.44, −0.09). Here k is in the reciprocal axes of the conventional cell.", "Spin–orbit coupling changes the gap by at most a third, and on average narrows the direct gaps by under a third of the least one, so the bands are taken not to be inverted by it."]}, "run_times": {"relaxation_and_ground_state": ["The learned potential PET-OMat, first guess at the structure, which DFT may not use (10 atoms): 13 s on 4 vCPUs (Intel Xeon).", "r²SCAN+U single point, 12 runs (10 atoms, spin-polarised): from 12 s (48 k-points, light settings) to 30 s (5×5×5 k-mesh, light settings) on 4 vCPUs (AMD EPYC), summing to 4.4 min.", "r²SCAN+U single point, 20 runs (spin-polarised): from 18 s (20 atoms, 72 k-points, light settings) to 3.5 min (40 atoms, 98 k-points) on 16 vCPUs (Intel Xeon), summing to 16 min.", "r²SCAN+U search for the lowest filling of the orbitals, 2 runs (10 atoms, 3×3×3 k-mesh, spin-polarised, light settings): 7 to 42 s each on 4 vCPUs (AMD EPYC).", "r²SCAN+U relaxation, 9 runs (spin-polarised): from 73 s (10 atoms, 7×7×7 k-mesh, 2 steps) to 6.9 min (20 atoms, 75 k-points, 12 steps) on 16 vCPUs (Intel Xeon), summing to 35 min.", "r²SCAN+U single point with band energies, 4 runs (10 atoms, spin-polarised): from 22 s (5×5×5 k-mesh, bands at 19 k-points) to 94 s (392 k-points, bands at 507 k-points) on 16 vCPUs (Intel Xeon), summing to 4.3 min.", "r²SCAN+U+SOC single point with band energies, 2 runs (10 atoms, 5×5×5 k-mesh): 45 s (bands at 19 k-points) and 98 s (with a search for the band edges over many further k-points) on 16 vCPUs (AMD EPYC).", "Together these used 16 vCPU-hours."]}}